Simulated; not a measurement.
{"formula": "VNi4P2", "space_group": "P4_2/mnm", "property": "relaxed structure and formation energy", "method": {"name": "r²SCAN", "program": "dft", "known_error": "On magnetic metals in our tests, it missed measured formation enthalpies by 0.08 eV per atom and volumes by 2% on average. Its competing phases and elements may have used any of our builds. Put on one zero, their energies agreed within 0.13 meV per atom in nine of ten, but about one magnetic run in fifty ended in another state."}, "notes": ["A learned potential took the relaxation's first steps, and DFT finished it. No distortion of lower symmetry was looked for, except any that an order of spins or orbitals brings, so the crystal may be unstable against one.", "The hull is built from a list of measured and predicted phases of these elements, in the same method. Most of those were relaxed by a learned potential and then loosely by DFT, which in a few left the potential's cell as it was.", "In our tests the cohesive energies of 22 transition metals missed by 0.4 eV per atom on average, and a compound carries its elements' errors in proportion.", "The states at the Fermi level are averaged over about 0.1 eV.", "The formation energy is relative to bcc V, ferromagnetic fcc Ni and black P (measured enthalpies usually start from red P or else from white P, which lies higher).", "Our list of phases has no other structure of this formula, so none was compared.", "A non-collinear magnetic order, of which none was calculated, may be lower.", "r²SCAN can give a metal moments that are too large, or that the real one lacks, and can choose the wrong order."], "caution": "Some of these results are doubtful; see the notes after them.", "structure": {"cell": {"a": 6.807, "c": 3.472}, "sites": [["V", "2a", 0, 0, 0], ["Ni", "8i", 0.1746, 0.5752, 0], ["P", "4f", 0.2734, 0.2734, 0]], "relaxed_in": "r²SCAN", "before_relaxation": {"source": "a calculated one from the Alexandria database", "space_group": "P4_2/mnm", "cell": {"a": 6.781, "c": 3.542}, "sites": [["V", "2a", 0, 0, 0], ["Ni", "8i", 0.1742, 0.5756, 0], ["P", "4f", 0.27, 0.27, 0]]}}, "values": {"formation_energy_eV_per_atom": -0.555, "energy_above_hull_meV_per_atom": 51, "cohesive_energy_eV_per_atom": 4.85, "band_gap_eV": 0.0, "states_at_fermi_level_per_eV_per_atom": 0.51, "unenhanced_sommerfeld_coefficient_mJ_per_K2_per_mol_of_atoms": 1.2, "density_g_per_cm3": 7.18, "volume_Å3_per_atom": 11.49, "magnetic_order": "antiferromagnetic", "kind_of_order_is_decided_in_this_method": true, "net_moment_μB_per_formula_unit": 0.0, "dimensions_of_bonding": 3, "is_polar": false, "nearest_neighbours_Å": {"Ni–P": 2.16, "V–P": 2.63}, "neighbours": {"V": "6 P (2 at 2.63 and 4 at 2.79 Å) and 12 Ni (8 at 2.86 and 4 at 3.13 Å) [VP₆ octahedron, angles 77 to 103°]", "Ni": "3 P (1 at 2.16 and 2 at 2.23 Å), 6 Ni (1 at 2.41, 4 at 2.52 and 1 at 2.59 Å) and 3 V (2 at 2.86 and 1 at 3.13 Å)", "P": "6 Ni (2 at 2.16 and 4 at 2.23 Å) and 3 V (1 at 2.63 and 2 at 2.79 Å)"}, "shortest_distances_of_other_pairs_Å": {"V–V": 3.47}, "lowest_mixture_of_other_formulas": [{"formula": "Ni3P", "space_group": "I-4", "share_of_atoms": 0.571, "formation_energy_eV_per_atom": -0.438, "structure_is_from": "the Materials Project"}, {"formula": "VNiP", "space_group": "Pnma", "share_of_atoms": 0.429, "formation_energy_eV_per_atom": -0.829, "structure_is_from": "the Materials Project"}], "energy_above_that_mixture_meV_per_atom": 51}, "notes_on_the_results": {"notes": ["Through its 6 P, V shares edges with 2 V and 12 Ni, and corners with 8 V (V–P–V 141°) and 12 Ni. Through its 3 P, Ni shares edges with 3 V and 1 Ni, and corners with 3 V and 13 Ni (Ni–P–Ni 70 to 143°).", "In its magnetic order, a distortion shifts atoms by up to 0.04 Å, which is averaged out in the structure that is given."]}, "run_times": {"relaxation_and_ground_state": ["The learned potential PET-OMat, first guess at the structure, which DFT may not use (14 atoms): 10 s on 4 vCPUs (AMD EPYC).", "r²SCAN single point, 4 runs (14 atoms): from 8 s (72 k-points, spin-polarised) to 20 s (320 k-points, spin-polarised, light settings) on 4 vCPUs (AMD EPYC), summing to 54 s.", "r²SCAN single point, 14 runs (spin-polarised): from 10 s (14 atoms, 500 k-points) to 6.7 min (56 atoms, 192 k-points) on 16 vCPUs, summing to 22 min.", "r²SCAN relaxation, 4 runs (spin-polarised): from 19 s (14 atoms, 224 k-points, 5 steps) to 2.2 min (56 atoms, 60 k-points, 5 steps) on 16 vCPUs (Intel Xeon), summing to 5.0 min.", "r²SCAN single point with band energies (56 atoms, 192 k-points, bands at 124 k-points, spin-polarised): 5.0 min on 16 vCPUs (Intel Xeon).", "Together these used 8.6 vCPU-hours."]}}